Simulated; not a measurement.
{"formula": "Rb2PbSnBi2", "space_group": "P3m1", "property": "spin–orbit splittings at the band edges", "method": {"name": "r²SCAN with spin–orbit coupling", "program": "dft", "known_error": "In our tests on 11 semiconductors with no atom heavier than tellurium, r²SCAN's split-off energies were typically 5% under the measured ones (in Carrier and Wei, arXiv:cond-mat/0403409), while its gaps are usually too narrow, and its spin splittings have had only one test against measurement (Sakano et al., arXiv:1205.3005)."}, "notes": ["The bands, and so the gap, were made self-consistent with spin–orbit coupling, with no atom moved.", "The remaining notes are on the crystal's structure and ground state.", "Without spin–orbit coupling, the gap in r²SCAN+rVV10 of a compound of Pb, Bi or Po can be far wider than the real one, as it is in PbTe and Bi₂Te₃.", "With spin–orbit coupling a gap in r²SCAN+rVV10 is usually too narrow, so it needn't be nearer the real one than the gap without."], "values": {"r²SCAN_gap_without_the_coupling_eV": 0.24, "r²SCAN_gap_with_the_coupling_eV": 0.0}, "structure": {"cell": {"a": 4.592, "c": 13.386}, "sites": [["Rb", "1a", 0, 0, 0], ["Rb", "1b", "1/3", "2/3", 0.4993], ["Pb", "1c", "2/3", "1/3", 0.6976], ["Sn", "1c", "2/3", "1/3", 0.2012], ["Bi", "1a", 0, 0, 0.3085], ["Bi", "1b", "1/3", "2/3", 0.81]], "relaxed_in": "r²SCAN+rVV10", "starting_structure": "a calculated one from the Open Quantum Materials Database"}, "ground_state": {"method": "r²SCAN+rVV10", "program": "dft", "energy_above_hull_meV_per_atom": 16, "magnetic_order": "none"}, "notes_on_the_results": {"notes": ["With the coupling any gap is under 0.05 eV in this functional, so there are no band edges to tell of."]}, "run_times": {"this_property": ["r²SCAN single point, 2 runs (6 atoms): 8 s (50 k-points) and 14 s (192 k-points) on 4 vCPUs (Intel Xeon).", "r²SCAN single point with band energies, 3 runs (6 atoms, 144 k-points): from 13 s (bands at 20 k-points) to 23 s (bands at 70 k-points) on 4 vCPUs (Intel Xeon), summing to 51 s.", "r²SCAN+SOC single point with band energies (6 atoms, 72 k-points, with a search for the band edges over many further k-points): 14 s on 16 vCPUs (Intel Xeon).", "Together these used 8.6 vCPU-minutes."]}}